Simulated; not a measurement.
{"formula": "Co6O5F7", "space_group": "P1", "property": "magnetocrystalline anisotropy and orbital moments", "method": {"name": "r²SCAN with spin–orbit coupling, by second variation with a local stand-in for r²SCAN's exchange–correlation kernel in the spins' response", "program": "dft", "known_error": "On insulators with first-row d³ or high-spin d⁵ ions in our tests, it missed the measured anisotropy by up to 0.35 meV per magnetic atom."}, "notes": ["These values belong to the calculated collinear order, which may well not be the real one, and another order would have others.", "The finest k-mesh has 1,960 points, with 110 empty bands and a smearing of 0.1 eV.", "The remaining notes are on the crystal's structure and ground state.", "In our tests on five chlorides and bromides, the gap in r²SCAN with a U was up to 1.5 eV too narrow. We have tested no fluoride, whose gap may be several eV too narrow.", "r²SCAN+U can choose the wrong magnetic order, or give one to a crystal that really has none."], "caution": "Some of these results are doubtful; see the notes after them.", "values": {"anisotropy_constant_MJ_per_m3": null}, "structure": {"cell": {"a": 5.461, "b": 5.549, "c": 6.921, "alpha": 74.85, "beta": 73.85, "gamma": 71.9}, "sites": [["Co", "1a", 0, 0, 0], ["Co", "1a", 0.0194, -0.0139, 0.5099], ["Co", "1a", 0.3452, 0.3079, 0.6684], ["Co", "1a", 0.3737, 0.3004, 0.1727], ["Co", "1a", 0.6938, 0.6782, 0.3418], ["Co", "1a", 0.6977, 0.5971, 0.8181], ["O", "1a", 0.2639, 0.2135, 0.4644], ["O", "1a", 0.4526, 0.3922, 0.8747], ["O", "1a", 0.6628, 0.0164, 0.1656], ["O", "1a", 0.7939, 0.7439, 0.5377], ["O", "1a", 0.9989, 0.325, 0.8286], ["F", "1a", 0.0698, 0.607, 0.1677], ["F", "1a", 0.1309, 0.0667, 0.1991], ["F", "1a", 0.3279, 0.6797, 0.4973], ["F", "1a", 0.3933, 0.9169, 0.8424], ["F", "1a", 0.6088, 0.5471, 0.1368], ["F", "1a", 0.7053, 0.2911, 0.5046], ["F", "1a", 0.9262, 0.8489, 0.8141]], "relaxed_in": "r²SCAN+U (U = 2.3 eV on Co)", "starting_structure": "a calculated one from the Materials Project"}, "ground_state": {"method": "r²SCAN+U", "program": "dft", "energy_above_hull_meV_per_atom": 134, "magnetic_order": "ferrimagnetic", "kind_of_order_is_decided_in_this_method": false}, "notes_on_the_results": {"notes": ["None of the figures below is given as a value, since r²SCAN loses the gap that the crystal has in its ground state.", "Spin–orbit coupling is added to the collinear state by second variation. In r²SCAN the spin moments within atomic spheres are Co1 2.71, Co2 −2.49, Co3 2.58, Co4 −2.68, Co5 2.66, Co6 −2.64, O1 0.09, O2 −0.08, O3 0.03, O4 0.20, O5 0.05, F3 0.06, F4 0.03, F5 −0.03, F7 0.03 μB. This calculation leaves out the U, so its moments and gap differ from the ground state's.", "The easiest direction comes out as [0.83 0.97 1]. Spins along [1 −0.24 −0.50] cost 0.246 meV per magnetic atom more, and along [−0.25 1 −0.55], the hardest, 0.320. The barrier between the first two is K = 1.26 MJ/m³, to within about 0.07 from the k-points and their smearing.", "Orbital moments within atomic spheres, in second variation, with the spins along [0.83 0.97 1] and then along [1 −0.24 −0.50], and positive where parallel to the atom's spin: Co1 0.079 and 0.072; Co2 0.075 and 0.086; Co3 0.080 and 0.051; Co4 0.057 and 0.077; Co5 0.077 and 0.054; Co6 0.050 and 0.081; O1 −0.004 and 0.003; O2 0.005 and −0.001; O3 −0.004 and 0.003; O4 −0.005 and 0.004; O5 −0.004 and 0.005 μB.", "In the calculated order, spins are parallel out to 3.19 Å, and opposed in all of the Co5–Co6 pairs at 3.21 Å and in none of the Co3–Co5 pairs at 3.25 Å. An element's sites are numbered as they come in the structure. The real crystal's pattern can be another.", "The remaining notes are on the crystal's structure and ground state.", "Another structure of this formula, one from the Materials Project in space group P1 too but with its atoms arranged differently, lies 19 meV per atom below the crystal."]}, "run_times": {"this_property": ["r²SCAN single point with force-theorem magnetic anisotropy, stopped by an error, 5 runs (18 atoms, spin-polarised): from 2.3 min (80 k-points) to 18 min (245 k-points, 1,960-point k-mesh for the non-self-consistent bands) on 16 vCPUs (AMD EPYC), summing to 47 min.", "r²SCAN single point with force-theorem magnetic anisotropy, stopped by an error (18 atoms, 245 k-points, 1,960-point k-mesh for the non-self-consistent bands, spin-polarised): 11 min on 32 vCPUs (AMD EPYC).", "r²SCAN single point with force-theorem magnetic anisotropy (18 atoms, 80 k-points, spin-polarised): 5.7 min on 16 vCPUs (AMD EPYC).", "r²SCAN single point with force-theorem magnetic anisotropy, 2 runs (18 atoms, 245 k-points, spin-polarised): 7.0 min and 17 min (1,960-point k-mesh for the non-self-consistent bands) on 32 vCPUs (AMD EPYC).", "pymatgen, Ewald sums of magnetic dipoles: 1 s on 4 vCPUs (AMD EPYC).", "Together these used 33 vCPU-hours."]}}